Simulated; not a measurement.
{"formula": "HfZr2Ni3PdAs4", "space_group": "Pm", "property": "orbital make-up of the electronic states", "method": {"name": "r²SCAN, with Löwdin's projections of the states", "program": "our DFT code", "known_error": "In our tests on 61 crystals, our DFT code and VASP agreed within 0.05 eV on a centre and 1 point on a share nine times in ten, but another choice of orbitals often changes a share by 10 to 60% of itself, and typically moves a centre by 0.1 eV, or by 0.3 for an early metal's d and 0.7 for a metal's p."}, "notes": ["Our DFT code projects the states on free atoms' orbitals, made orthogonal by Löwdin's method, and our own script averages over energy, so counts and shares are approximate.", "A shell's centre is the mean energy of the middle 80% of its filled states, over all its element's atoms, and its marks are the means around their 10% and 90% points. Its count includes its share of the bonds, so a formally empty shell has one too.", "Energies are from the Fermi level, and states are counted down to −12 eV, or −17 for Hf 5d, Zr 4d, As 4s and As 4p. A shell may have gaps between its marks, so its centre is a mean and needn't be a level. Weight in a distant band can pull a mark far out, and the centre too.", "Densities of states are of both spins, and are converged to about 5%, except beside narrow peaks and in dips. Those at the Fermi level are averaged over about 0.1 eV, so beside a steep edge they take in its tail.", "The rest of the states lies in shells that aren't named, such as most elements' outer s, or in no orbital, as between the atoms. Most metals' empty p shells aren't projected on, so their neighbours' counts and shares take in part of that weight.", "These states are calculated without spin–orbit coupling, which would split Hf 5d."], "values": {"filled_shells": {"Hf 5d": {"electrons_per_atom": 3.2, "centre_eV": -3.33, "lower_mark_eV": null, "upper_mark_eV": -0.8}, "Zr 4d": {"electrons_per_atom": 3.1, "centre_eV": -3.09, "lower_mark_eV": -7.9, "upper_mark_eV": -0.8}, "Ni 3d": {"electrons_per_atom": 8.9, "centre_eV": -2.25, "lower_mark_eV": -4.0, "upper_mark_eV": -1.0}, "Pd 4d": {"electrons_per_atom": 9.2, "centre_eV": -3.77, "lower_mark_eV": -5.6, "upper_mark_eV": -1.8}, "As 4s": {"electrons_per_atom": 1.5, "centre_eV": -12.24, "lower_mark_eV": -13.1, "upper_mark_eV": -8.4}, "As 4p": {"electrons_per_atom": 3.8, "centre_eV": -4.39, "lower_mark_eV": -6.5, "upper_mark_eV": -1.4}}, "states_at_the_fermi_level_per_eV_per_atom": 0.14, "mean_states_per_eV_per_atom_in_ranges_from_the_fermi_level": {"−1.5 to 0 eV": 0.6, "−0.3 to 0 eV": 0.16, "0 to 0.3 eV": 0.4, "0 to 1.5 eV": 0.5}, "shares_at_the_fermi_level_percent": {"Ni 3d": 32, "Zr 4d": 28, "As 4p": 16, "Hf 5d": 13, "Pd 4d": 4, "As 4s": 1, "the rest": 5}, "states_at_the_fermi_level_per_eV_per_atom_of_its_element": {"Hf 5d": 0.19, "Zr 4d": 0.21, "Ni 3d": 0.16, "Pd 4d": 0.064, "As 4s": 0.005, "As 4p": 0.061}}, "structure": {"cell": {"a": 6.551, "b": 3.826, "c": 7.316, "beta": 90.09}, "sites": [["Hf", "1a", 0, 0, 0], ["Zr", "1a", 0.4866, 0, 0.8731], ["Zr", "1b", 0.9403, 0.5, 0.383], ["Ni", "1a", 0.0899, 0, 0.6335], ["Ni", "1b", 0.3002, 0.5, 0.1285], ["Ni", "1b", 0.8445, 0.5, 0.7513], ["Pd", "1a", 0.6067, 0, 0.2607], ["As", "1a", 0.2259, 0, 0.3189], ["As", "1a", 0.7181, 0, 0.5844], ["As", "1b", 0.2109, 0.5, 0.7927], ["As", "1b", 0.709, 0.5, 0.0558]], "relaxed_in": "r²SCAN", "starting_structure": "a calculated one from the Open Quantum Materials Database"}, "ground_state": {"method": "r²SCAN", "program": "our DFT code", "energy_above_hull_meV_per_atom": 38, "magnetic_order": "none"}, "notes_on_the_results": {"notes": ["Part of Hf 5d lies far down, among the s bands, which pull its lower mark down to −8.7 eV, so that isn't given as a value.", "Within 1.5 eV of the Fermi level the density of states, per eV and atom and averaged over about 0.1 eV, is highest (1.09) at −0.75 eV. Within 1.5 eV of the Fermi level it is lowest (0.12) at −0.05 eV."]}, "run_times": {"this_property": ["Our DFT code, r²SCAN single point with density of states (11 atoms, 270 k-points, 1,530-point k-mesh for the density of states): 88 s on 16 vCPUs (AMD EPYC)."]}}